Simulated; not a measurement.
{"material": "amorphous SiO₂/largely crystalline HfO₂ with an oxide layer of 50% La and 50% Na", "family": "dipole layers between amorphous silica and largely crystalline hafnia", "design": {"dopant": "Na", "codopant": "La", "share": 50}, "added_cations_1e14_per_cm2": {"La": 3.63, "Na": 3.63}, "method": "Learned potentials made this structure. NEP89 quenched the two films, and PET-MAD relaxed them, and then, with every mass set to 25 u, melted the middle of the stack at 5000 K, held it at 3200 K for 4.5 ps, cooled it to 1400 K in 9 ps and then to 100 K, and relaxed it. r²SCAN at 500 eV (PAW, Γ point, dipole correction) then relaxed it for up to 12 steps, towards 0.12 eV/Å. Atoms tagged 0 stayed where the potentials put them, and those tagged 2 moved as one body. The undoped stacks' and crystalline oxides' values were calculated beforehand in the DFT code, with the same PAW files. A threshold shift is the vacuum step of a blank, which is the same stack with a layer of HfO₂, less this stack's.", "check_against_measurements": "This method missed its check: for six elements, differences between mean shifts were 0.32 V off, where 0.25 was allowed and predicting no change gives 0.44. That supports a large change's direction, and not its size. The other quantities are unchecked. No measured shift was compared for Na.", "limits": "There is no silicon channel, gate metal or fixed charge, and the layer was put at the interface by hand. The potentials have no explicit long-range electrostatics. PET-MAD's energies favour large dipoles more than r²SCAN's do, so it probably exaggerates differences between layers. The slab's free faces can set its gap. The melt's height is fixed by an assumed volume for each oxide, which the added thickness mostly repeats.", "note": "This is one small glass. Its step scatters from glass to glass by 0.6 to 1.2 V, depending on the layer, so only the mean of many is a prediction. A state's shares are as the DFT code divides it among the atoms, and another division would give other shares.", "zero_of_the_shifts": "The blank only adds HfO₂ to HfO₂, which should shift nothing, yet its vacuum step lies 0.26 ± 0.05 V from that of the stack with no layer, for an unknown cause. So the zero of these shifts is unsure by about that much, and those from the blank were mostly more negative than the measured ones.", "threshold_shift_of_all_cells_V": {"mean": -1.167, "standard_error": 0.083, "cells": 125, "mean_from_the_stack_with_no_layer": -0.897}, "r2SCAN": {"vacuum_step_hafnia_less_silica_eV": -0.039, "slab_gap_eV": 4.067, "highest_filled_state_shares": {"O": 0.95, "Si": 0.0, "Hf": 0.05, "Na": 0.0, "La": 0.0}, "lowest_empty_state_shares": {"O": 0.56, "Si": 0.08, "Hf": 0.13, "Na": 0.09, "La": 0.14}, "threshold_shift_V": -0.987, "largest_force_left_eV_per_angstrom": 0.06, "dopants": {"La": {"effective_coordination_number": 5.07, "oxygen_bond_angstrom": 2.393, "share_of_its_oxygens_on_Si": 0.35, "share_of_its_oxygens_on_Hf": 0.8}, "Na": {"effective_coordination_number": 3.93, "oxygen_bond_angstrom": 2.379, "share_of_its_oxygens_on_Si": 0.33, "share_of_its_oxygens_on_Hf": 0.78}}, "Si_O_Si_bridges": 43, "oxygens_on_one_Si": 10, "O_O_bonds": 0}, "structure_from_the_learned_potentials": {"cell_angstrom": [10.5, 10.5, 29.0], "elements": "O Si O Si O O O O O O Si O Si O O O O Si O Si O O O Si O O Si O O O O Si Si Si O O Si O Si O O O O O O O Si Si Si O Si O Si Si O Si O O O O Si O Si Si O O O O O O Si O O Hf O O O O O O O Hf O O Hf O O Hf Hf Hf Hf O O O O O Hf O O O O O Hf O Hf Hf Hf O Hf O Hf Hf O O O Hf O Hf Hf O O O O Hf O O O O O O Hf O O Hf O O Hf O O Hf Hf O O O Na O O O La La Na Na La La O O O Na O O", "tags": "1000110001011011010110111001100111110001110011100010011110000100000001001121121222111222111222112121122121211221121121122122122221122211211222111111111111111111", "positions_angstrom": [[1.486, 2.547, 15.95], [8.499, 0.38, 6.532], [6.005, 5.307, 8.124], [9.253, 5.872, 7.067], [6.548, 2.351, 12.08], [7.002, 3.746, 9.959], [2.183, 1.842, 8.313], [8.112, 10.235, 7.975], [0.698, 2.908, 6.392], [6.373, 8.908, 9.397], [9.8, 2.844, 7.239], [10.1, 5.723, 10.597], [1.021, 1.75, 9.425], [5.594, 0.103, 7.506], [1.676, 2.907, 10.401], [4.167, 2.941, 15.621], [1.512, 9.627, 7.981], [6.683, 8.198, 10.811], [10.091, 1.973, 8.576], [9.439, 7.041, 9.897], [4.282, 4.086, 9.781], [7.318, 10.379, 5.52], [6.346, 0.876, 9.946], [3.255, 3.258, 10.764], [5.119, 0.188, 12.45], [7.854, 5.862, 6.235], [1.434, 7.113, 6.218], [1.094, 9.178, 12.268], [2.465, 8.593, 9.989], [1.994, 0.681, 5.952], [9.397, 4.352, 7.606], [1.11, 9.286, 10.656], [2.707, 3.576, 15.948], [2.12, 4.916, 13.135], [8.042, 7.296, 10.676], [5.516, 7.216, 11.403], [5.011, 2.874, 6.317], [5.503, 6.865, 6.017], [4.252, 7.87, 6.025], [7.085, 9.214, 12.01], [6.55, 7.258, 13.822], [0.903, 0.374, 10.285], [9.069, 6.907, 8.33], [4.816, 9.271, 5.309], [10.312, 8.392, 10.189], [6.674, 5.029, 12.24], [7.249, 3.72, 11.562], [2.5, 8.381, 8.373], [2.096, 2.129, 6.708], [8.59, 2.023, 6.51], [5.776, 6.272, 12.754], [5.71, 4.23, 5.736], [5.738, 3.947, 9.0], [9.832, 5.075, 12.102], [8.842, 3.733, 11.918], [5.565, 1.253, 11.343], [0.61, 4.314, 12.793], [1.685, 7.072, 7.837], [0.053, 6.23, 6.099], [9.991, 10.393, 6.226], [1.025, 9.971, 6.451], [3.091, 4.011, 12.184], [6.66, 10.376, 8.687], [6.28, 5.552, 6.523], [3.852, 8.416, 7.491], [5.303, 1.534, 5.435], [3.381, 3.003, 6.283], [5.571, 2.79, 7.862], [1.128, 8.597, 5.623], [2.017, 6.49, 12.909], [5.718, 0.02, 5.882], [2.946, 6.941, 5.532], [9.834, 0.53, 14.993], [8.257, 0.085, 16.311], [6.501, 9.273, 21.871], [3.579, 8.815, 18.499], [7.54, 9.535, 14.72], [6.498, 4.027, 21.873], [2.116, 10.166, 14.893], [8.251, 3.7, 23.684], [8.251, 8.952, 23.684], [4.749, 5.141, 22.166], [0.115, 7.989, 14.754], [8.956, 8.697, 16.943], [10.14, 5.076, 19.311], [9.999, 9.275, 21.868], [1.257, 1.258, 23.631], [8.249, 10.39, 22.158], [0.874, 0.675, 16.191], [2.913, 4.151, 19.288], [0.26, 7.908, 16.732], [10.003, 1.3, 21.677], [4.751, 1.258, 23.63], [2.997, 4.028, 21.873], [7.194, 1.787, 15.933], [9.798, 0.851, 17.577], [4.751, 10.388, 22.159], [5.521, 2.374, 18.398], [1.248, 3.698, 23.691], [1.136, 0.097, 19.983], [4.567, 5.649, 13.558], [6.5, 6.551, 21.682], [2.999, 7.804, 23.263], [8.315, 10.494, 20.026], [2.999, 2.552, 23.258], [5.343, 1.548, 16.539], [10.0, 2.554, 23.259], [2.395, 4.632, 14.729], [1.986, 8.231, 13.881], [1.245, 8.952, 23.685], [1.25, 5.139, 22.166], [9.854, 1.416, 19.51], [0.124, 3.228, 18.992], [3.002, 1.305, 21.671], [4.577, 4.954, 19.95], [3.011, 0.327, 19.272], [4.746, 3.698, 23.687], [6.653, 1.065, 19.531], [5.75, 9.32, 13.806], [10.003, 4.024, 21.872], [8.243, 1.262, 23.628], [2.372, 7.536, 15.941], [1.256, 6.511, 23.635], [1.248, 10.391, 22.158], [1.3, 9.512, 17.326], [3.004, 6.554, 21.679], [2.998, 9.279, 21.876], [9.999, 6.55, 21.681], [8.252, 6.51, 23.637], [9.25, 6.198, 13.052], [3.459, 9.315, 16.378], [6.498, 1.301, 21.672], [4.751, 8.948, 23.684], [6.501, 7.802, 23.263], [8.337, 5.294, 20.022], [10.398, 6.236, 17.758], [10.0, 7.807, 23.26], [4.885, 10.496, 20.041], [2.806, 2.283, 19.251], [6.498, 2.553, 23.256], [8.252, 5.14, 22.164], [4.75, 6.508, 23.641], [8.067, 2.484, 19.422], [5.193, 8.284, 16.477], [9.62, 2.418, 13.739], [2.932, 4.515, 17.282], [6.181, 6.144, 17.489], [3.976, 8.381, 14.076], [4.44, 6.199, 15.719], [5.807, 8.268, 18.656], [7.536, 7.26, 15.912], [3.476, 1.251, 13.697], [9.047, 8.448, 13.099], [6.577, 4.414, 18.892], [1.474, 5.371, 20.038], [6.596, 10.444, 17.768], [4.08, 1.88, 11.012], [2.15, 7.685, 19.939], [4.896, 0.076, 15.221], [3.407, 0.67, 17.287]]}, "structure_after_r2SCAN": {"cell_angstrom": [10.5, 10.5, 29.0], "elements": "O Si O Si O O O O O O Si O Si O O O O Si O Si O O O Si O O Si O O O O Si Si Si O O Si O Si O O O O O O O Si Si Si O Si O Si Si O Si O O O O Si O Si Si O O O O O O Si O O Hf O O O O O O O Hf O O Hf O O Hf Hf Hf Hf O O O O O Hf O O O O O Hf O Hf Hf Hf O Hf O Hf Hf O O O Hf O Hf Hf O O O O Hf O O O O O O Hf O O Hf O O Hf O O Hf Hf O O O Na O O O La La Na Na La La O O O Na O O", "tags": "1000110001011011010110111001100111110001110011100010011110000100000001001121121222111222111222112121122121211221121121122122122221122211211222111111111111111111", "positions_angstrom": [[1.809, 2.615, 15.984], [8.499, 0.38, 6.532], [6.005, 5.307, 8.124], [9.253, 5.872, 7.067], [6.673, 2.366, 12.065], [7.028, 3.736, 9.92], [2.183, 1.842, 8.313], [8.112, 10.235, 7.975], [0.698, 2.908, 6.392], [6.38, 8.922, 9.402], [9.8, 2.844, 7.239], [10.16, 5.741, 10.561], [1.031, 1.766, 9.435], [5.594, 0.103, 7.506], [1.725, 2.902, 10.406], [4.426, 3.122, 15.511], [1.512, 9.627, 7.981], [6.752, 8.232, 10.813], [10.091, 1.973, 8.576], [9.476, 7.05, 9.889], [4.285, 4.113, 9.755], [7.318, 10.379, 5.52], [6.401, 0.912, 9.917], [3.298, 3.274, 10.772], [5.225, 0.204, 12.413], [7.854, 5.862, 6.235], [1.434, 7.113, 6.218], [1.159, 9.208, 12.244], [2.496, 8.607, 9.977], [1.994, 0.681, 5.952], [9.397, 4.352, 7.606], [1.144, 9.302, 10.642], [2.954, 3.717, 15.895], [2.232, 5.002, 13.103], [8.082, 7.299, 10.651], [5.584, 7.267, 11.404], [5.011, 2.874, 6.317], [5.503, 6.865, 6.017], [4.252, 7.87, 6.025], [7.212, 9.265, 11.97], [6.679, 7.268, 13.796], [0.914, 0.378, 10.261], [9.069, 6.907, 8.33], [4.816, 9.271, 5.309], [10.346, 8.407, 10.174], [6.735, 5.056, 12.172], [7.33, 3.754, 11.512], [2.5, 8.381, 8.373], [2.096, 2.129, 6.708], [8.59, 2.023, 6.51], [5.874, 6.31, 12.732], [5.71, 4.23, 5.736], [5.738, 3.947, 9.0], [9.923, 5.1, 12.084], [8.916, 3.767, 11.875], [5.652, 1.281, 11.33], [0.736, 4.412, 12.728], [1.685, 7.072, 7.837], [0.053, 6.23, 6.099], [9.991, 10.393, 6.226], [1.025, 9.971, 6.451], [3.181, 4.041, 12.177], [6.66, 10.376, 8.687], [6.28, 5.552, 6.523], [3.852, 8.416, 7.491], [5.303, 1.534, 5.435], [3.381, 3.003, 6.283], [5.571, 2.79, 7.862], [1.128, 8.597, 5.623], [2.17, 6.576, 12.835], [5.718, 0.02, 5.882], [2.946, 6.941, 5.532], [10.01, 0.593, 14.807], [8.511, 0.14, 16.209], [6.904, 9.66, 21.717], [3.875, 9.072, 18.432], [7.759, 9.527, 14.665], [6.902, 4.413, 21.719], [2.356, 10.283, 14.754], [8.655, 4.087, 23.53], [8.654, 9.338, 23.53], [5.152, 5.527, 22.012], [0.319, 8.04, 14.696], [9.221, 8.801, 16.883], [10.516, 5.17, 19.181], [10.403, 9.661, 21.714], [1.661, 1.645, 23.477], [8.653, 10.776, 22.004], [1.051, 0.798, 15.981], [3.253, 4.436, 19.212], [0.524, 8.007, 16.656], [10.406, 1.686, 21.523], [5.155, 1.645, 23.476], [3.4, 4.414, 21.719], [7.452, 1.816, 15.577], [10.04, 1.045, 17.404], [5.155, 10.775, 22.005], [6.079, 2.658, 18.126], [1.651, 4.085, 23.537], [1.541, 0.453, 19.82], [4.671, 5.68, 13.531], [6.904, 6.937, 21.528], [3.403, 8.191, 23.109], [8.718, 10.803, 19.878], [3.403, 2.938, 23.104], [5.642, 1.73, 16.373], [10.404, 2.94, 23.105], [2.507, 4.731, 14.692], [2.186, 8.313, 13.824], [1.649, 9.338, 23.531], [1.653, 5.525, 22.012], [10.284, 1.64, 19.335], [0.774, 3.374, 18.94], [3.406, 1.691, 21.517], [4.908, 5.326, 19.792], [3.451, 0.638, 19.178], [5.149, 4.085, 23.533], [7.086, 1.368, 19.36], [5.926, 9.366, 13.796], [10.406, 4.41, 21.718], [8.646, 1.648, 23.474], [2.599, 7.691, 15.884], [1.66, 6.897, 23.481], [1.652, 10.777, 22.004], [1.533, 9.689, 17.165], [3.408, 6.941, 21.525], [3.402, 9.665, 21.722], [10.403, 6.937, 21.527], [8.655, 6.897, 23.483], [9.323, 6.224, 13.023], [3.684, 9.507, 16.307], [6.902, 1.687, 21.518], [5.155, 9.334, 23.53], [6.904, 8.189, 23.109], [8.744, 5.604, 19.887], [10.67, 6.282, 17.59], [10.404, 8.193, 23.106], [5.328, 10.815, 19.896], [3.515, 2.59, 19.116], [6.901, 2.94, 23.102], [8.655, 5.527, 22.01], [5.154, 6.894, 23.487], [8.555, 2.804, 19.251], [5.418, 8.47, 16.341], [8.791, 2.278, 13.804], [3.21, 4.714, 17.185], [6.482, 6.345, 17.371], [4.168, 8.429, 13.98], [4.658, 6.342, 15.675], [6.096, 8.463, 18.534], [7.854, 7.281, 15.811], [3.66, 1.413, 13.652], [9.218, 8.486, 13.053], [6.938, 4.714, 18.854], [1.79, 5.716, 19.884], [6.935, 10.658, 17.644], [4.173, 1.926, 11.01], [2.354, 8.06, 19.841], [5.109, 0.214, 15.109], [3.812, 0.861, 17.203]]}, "run_times": ["melt and quench of 2 cells with the learned potential PET-MAD, 64 runs (160 atoms): 2,275 to 6,032 s each on 4 vCPUs (AMD EPYC, Intel Xeon).", "r²SCAN relaxation, 125 runs (160 atoms): 146 to 963 s each on 16 vCPUs (AMD EPYC, Intel Xeon).", "HSE06 single point, 4 runs (160 atoms): 442 to 851 s each on 16 vCPUs (AMD EPYC, Intel Xeon)."]}